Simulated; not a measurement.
{"formula": "CeTe4Br6", "space_group": "C2/m", "property": "orbital make-up of the electronic states", "method": {"name": "r²SCAN+rVV10, with Löwdin's projections of the states", "program": "our DFT code", "known_error": "In our tests on 61 crystals, our DFT code and VASP agreed within 0.05 eV on a centre and 1 point on a share nine times in ten, but another choice of orbitals often changes a share by 10 to 60% of itself, and typically moves a centre by 0.1 eV, or by 0.3 for an early metal's d and 0.7 for a metal's p."}, "notes": ["Our DFT code projects the states on free atoms' orbitals, made orthogonal by Löwdin's method, and our own script averages over energy, so counts and shares are approximate.", "A shell's centre is the mean energy of the middle 80% of its filled states, over all its element's atoms, and its marks are the means around their 10% and 90% points. Its count includes its share of the bonds, so a formally empty shell has one too.", "Energies are from the valence-band top, and states are counted down to −12 eV, or −17 for Ce 5d, Te 5s, Te 5p and Br 4p. A shell may have gaps between its marks, so its centre is a mean and needn't be a level. Weight in a distant band can pull a mark far out, and the centre too.", "The shares of the highest filled and the lowest empty state are means over any states that are degenerate with them. Those within 0.3 eV can differ, since a flatter band nearby can outweigh that state.", "The rest of the states lies in shells that aren't named, such as most elements' outer s, or in no orbital, as between the atoms. Most metals' empty p shells aren't projected on, so their neighbours' counts and shares take in part of that weight.", "The d shell of Ce is wide enough to take in part of the neighbours' states, so its weight in the filled states can be too high.", "These states are calculated without spin–orbit coupling, which would split Br 4p, Ce 4f and Te 5p.", "The remaining notes are on the crystal's structure and ground state.", "r²SCAN leaves the 4f electron of trivalent Ce at the Fermi level, which can make an insulator a metal. A partly filled 4f shell has several states in r²SCAN, and a calculation can end in one that is up to 0.1 eV per atom above the lowest."], "caution": "The crystal's structure or ground state is in some doubt; see the notes after the results.", "structure": {"cell": {"a": 11.818, "b": 10.281, "c": 7.03, "beta": 108.33}, "sites": [["Ce", "2a", 0, 0, 0], ["Te", "4h", 0, 0.3121, 0.5], ["Te", "4i", 0.4213, 0, 0.6972], ["Br", "4i", 0.1285, 0, 0.7347], ["Br", "8j", 0.1549, 0.1927, 0.217]], "relaxed_in": "r²SCAN+rVV10", "starting_structure": "a calculated one from the Alexandria database"}, "values": {"filled_shells": {"Ce 5d": {"electrons_per_atom": 2.0, "centre_eV": null, "lower_mark_eV": null, "upper_mark_eV": -1.4}, "Ce 4f": {"electrons_per_atom": 1.0, "centre_eV": -1.14, "lower_mark_eV": -1.8, "upper_mark_eV": -0.6}, "Te 5s": {"electrons_per_atom": 1.9, "centre_eV": -10.6, "lower_mark_eV": -13.2, "upper_mark_eV": -5.9}, "Te 5p": {"electrons_per_atom": 3.7, "centre_eV": null, "lower_mark_eV": null, "upper_mark_eV": -0.3}, "Br 4p": {"electrons_per_atom": 5.3, "centre_eV": -1.63, "lower_mark_eV": -2.9, "upper_mark_eV": -0.7}}, "shares_within_0.3_eV_of_the_valence_band_top_percent": {"Te 5p": 64, "Br 4p": 32, "Ce 4f": 2, "Ce 5d": 1, "the rest": 2}, "shares_within_0.3_eV_of_the_conduction_band_bottom_percent": {"Ce 4f": 88, "Te 5p": 9, "Br 4p": 3}, "shares_of_the_highest_filled_state_percent": {"Br 4p": 50, "Te 5p": 48, "the rest": 1}, "shares_of_the_lowest_empty_state_percent": {"Te 5p": 64, "Ce 4f": 33, "Br 4p": 1, "the rest": 1}}, "ground_state": {"method": "r²SCAN+rVV10", "program": "our DFT code", "energy_above_hull_meV_per_atom": 68, "magnetic_order": "none"}, "notes_on_the_results": {"notes": ["Part of Ce 5d lies far down, among the s bands, which pull its lower mark down to −14.0 eV, and can pull its centre too, which comes out at −3.54 eV, so neither is given as a value.", "Part of Te 5p lies far down, among the s bands, which pull its lower mark down to −6.3 eV, and can pull its centre too, which comes out at −2.39 eV, so neither is given as a value.", "The remaining notes are on the crystal's structure and ground state.", "The crystal's relaxation began in space group P-1 with 11 atoms in the primitive cell, and ended within 0.03 Å of the higher symmetry of space group C2/m.", "In our tests on crystals of molecules, so narrow a gap in r²SCAN+rVV10 was typically 25 to 40% narrower than HSE06's, which may itself be too narrow.", "Its Ce comes out tetravalent, with no moment, which is doubtful in a compound without N, O, F or Cl: in our tests Ce was trivalent in all 30 such compounds that had a gap and a measured structure, though most of their formulas ask for that. So the real crystal, if it exists, may have moments on Ce, and then a narrower gap or none, whatever the method's usual error."]}, "run_times": {"this_property": ["Our DFT code, r²SCAN+rVV10 single point with density of states (11 atoms, 80 k-points, 576-point k-mesh for the density of states): 37 s on 16 vCPUs (AMD EPYC)."]}}